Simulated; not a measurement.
{"formula": "LaScMoO6", "space_group": "P312", "property": "Seebeck coefficient against doping and temperature", "of": {"carriers": "electrons"}, "method": {"name": "Boltzmann equation at a constant relaxation time, on r²SCAN's bands with spin–orbit coupling", "program": "The DFT code and BoltzTraP2 26.3.1", "known_error": "In our only tests with gaps over 1 eV in r²SCAN, on three oxides and TiCoSb, whose gaps reach 2.2 eV, it fell short of all 14 measured coefficients, typically by a third."}, "notes": ["BoltzTraP2 interpolated the bands from 66 k-points that symmetry leaves distinct, and misses further points near the edges by about 3 meV.", "Each mass is that of one parabolic band with as many electrons and the same conductivity or Seebeck coefficient.", "The values without an axis are for grains of all orientations side by side.", "While one sign of carrier conducts, the coefficient depends on how the relaxation time changes with energy, and not on its length. The second set of values has scattering in proportion to the density of states, which in doped crystals missed measurements by more, nearly always falling short, and sometimes had the wrong sign.", "Doping only moves the Fermi level in the static crystal's bands, which is crude at 10²¹ per cm³. Phonon drag and polarons are left out, and whether the crystal can be so doped or so heated isn't calculated.", "The remaining notes are on the crystal's structure and ground state.", "The gap in r²SCAN is typically 20 to 30% too narrow, by our tests."], "caution": "Some of these results are doubtful; see the notes after them.", "structure": {"cell": {"a": 5.301, "c": 5.112}, "sites": [["La", "1a", 0, 0, 0], ["Sc", "1d", "1/3", "2/3", 0.5], ["Mo", "1f", "2/3", "1/3", 0.5], ["O", "6l", 0.3808, 0.0236, 0.7123]], "relaxed_in": "r²SCAN", "starting_structure": "a calculated one from the Alexandria database"}, "values": {"net_doping_per_cm3": [1e+18, 1e+19, 1e+20, 1e+21], "seebeck_coefficient_microvolt_per_K": {"300 K": [-650, -453, -262, -115], "600 K": [-768, -569, -373, -189], "900 K": [-823, -625, -427, -234]}, "seebeck_coefficient_with_scattering_by_density_of_states_microvolt_per_K": {"300 K": [-572, -375, -183, -30], "600 K": [-680, -482, -285, -102], "900 K": [-746, -547, -350, -158]}, "seebeck_coefficient_by_axis_microvolt_per_K": {"a": {"300 K": [-647, -450, -259, -114], "600 K": [-766, -568, -371, -188], "900 K": [-822, -624, -426, -232]}, "c": {"300 K": [-653, -455, -264, -115], "600 K": [-769, -570, -374, -190], "900 K": [-824, -626, -428, -235]}}, "conductivity_over_relaxation_time_1e18_per_ohm_m_s": {"300 K": [0.0076, 0.076, 0.73, 5.6], "600 K": [0.0046, 0.046, 0.45, 3.9], "900 K": [0.003, 0.03, 0.3, 2.7]}, "conductivity_over_relaxation_time_by_axis_1e18_per_ohm_m_s": {"a": {"300 K": [0.005, 0.049, 0.47, 3.6], "600 K": [0.0029, 0.029, 0.29, 2.5], "900 K": [0.0019, 0.019, 0.19, 1.7]}, "c": {"300 K": [0.013, 0.13, 1.2, 9.8], "600 K": [0.0079, 0.079, 0.78, 6.7], "900 K": [0.0052, 0.052, 0.51, 4.7]}}, "fermi_level_above_the_conduction_band_bottom_eV": {"300 K": [-0.13, -0.07, -0.01, 0.08], "600 K": [-0.34, -0.22, -0.1, 0.03], "900 K": [-0.58, -0.4, -0.22, -0.04]}, "conductivity_mass_in_electron_masses": {"300 K": [3.7, 3.7, 3.9, 5.0], "600 K": [6.1, 6.1, 6.3, 7.3], "900 K": [9.4, 9.4, 9.5, 10]}, "seebeck_mass_in_electron_masses": {"300 K": [3.4, 3.4, 3.5, 4.3], "600 K": [4.2, 4.2, 4.2, 4.4], "900 K": [4.3, 4.3, 4.3, 4.3]}, "highest_power_factor_over_relaxation_time_1e10_W_per_m_K2_s": {"300 K": 7.5, "600 K": 14, "900 K": 15}, "doping_at_that_power_factor_per_cm3": {"300 K": 9e+20, "600 K": 1e+21, "900 K": 1e+21}, "seebeck_coefficient_at_that_power_factor_microvolt_per_K": {"300 K": -122, "600 K": -189, "900 K": -234}, "gap_of_these_bands_eV": 2.93}, "ground_state": {"method": "r²SCAN", "program": "dft", "energy_above_hull_meV_per_atom": 66, "magnetic_order": "none"}, "notes_on_the_results": {"notes": ["The bands have a gap of 2.93 eV, against a gap of 2.94 eV without spin–orbit coupling. r²SCAN puts empty f bands too low and filled ones too high, so these results would be unreliable if the narrow f bands of La lay near a band edge, which this calculation doesn't tell.", "Within 0.3 eV of their bottom, the conduction bands have minima at Γ (one valley), at a point near k = (0.33, 0.33, 0.43) (2 valleys, in one spin–orbit branch, 0.10 eV higher), at a point near k = (0.33, 0.33, 0.43) (2 valleys, in one spin–orbit branch, 0.18 eV higher), at a point near k = (0, 0, 0.26) (2 valleys, in one spin–orbit branch, 0.21 eV higher) and further off at other points. Here k is in the reciprocal axes of the conventional cell. Valleys with a barrier of under 15 meV between them count as one. Where the coupling parts the spins, a valley that is named for a point may lie beside it.", "The highest power factor is sought among the dopings of 10¹⁷ to 10²¹ per cm³ that give the coefficient the carriers' own sign, and leave the Fermi level within 0.5 eV of the gap. At 600 and 900 K it is still rising at one of those limits."]}, "run_times": {"this_property": ["r²SCAN+SOC single point with band energies, 2 runs (9 atoms, 81 k-points): 6 s (bands at 52 k-points) and 7 s (bands at 50 k-points) on 16 vCPUs (AMD EPYC).", "BoltzTraP2, band interpolation and Boltzmann transport (9 atoms, 22 bands, 66 irreducible k-points): 8 s on 4 vCPUs (AMD EPYC).", "BoltzTraP2, band interpolation and search for valleys (9 atoms, 22 bands, 66 irreducible k-points): 3 s on 4 vCPUs (AMD EPYC).", "Together these used 4.2 vCPU-minutes."]}}